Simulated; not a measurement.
{"formula": "HfTiCAs", "space_group": "P-3m1", "property": "electric field gradients and quadrupole couplings", "method": {"name": "r²SCAN", "program": "dft", "known_error": "In our tests on 74 crystals, 83 quadrupole couplings of various elements lay typically 10% from the measured ones, and within 25% four times in five, though small ones can be far off."}, "notes": ["The gradients are for atoms at rest. Vzz is the tensor's principal value of largest size. A coupling is the size of eQVzz/h, for the isotope's tabulated quadrupole moment Q (Stone, IAEA, INDC(NDS)-0833, 2021). A site's number counts its element's sites in the structure's order.", "Spin–orbit coupling is left out, which can move the gradients at and beside Hf. In our tests it moved some heavy elements' by next to nothing, and Bi's in Bi₂Se₃ by over half."], "caution": "Some of these results are doubtful; see the notes after them.", "structure": {"cell": {"a": 3.343, "c": 12.046}, "sites": [["Hf", "2d", "1/3", "2/3", 0.1041], ["Ti", "2d", "1/3", "2/3", 0.407], ["C", "1a", 0, 0, 0], ["C", "1b", 0, 0, 0.5], ["As", "2d", "1/3", "2/3", 0.7367]], "relaxed_in": "r²SCAN", "starting_structure": "a calculated one from the Open Quantum Materials Database"}, "values": {"sites": {"Hf": {"Vzz_1e21_V_per_m2": -1.17, "asymmetry": 0.0, "isotope": "177Hf", "quadrupole_coupling_size_MHz": 95.2, "highest_NQR_line_MHz": 20.4}, "Ti": {"Vzz_1e21_V_per_m2": -0.48, "asymmetry": 0.0, "isotope": "49Ti", "quadrupole_coupling_size_MHz": 2.88, "highest_NQR_line_MHz": 0.618}, "C1": {"Vzz_1e21_V_per_m2": 0.23, "asymmetry": 0.0}, "C2": {"Vzz_1e21_V_per_m2": 0.2, "asymmetry": 0.0}, "As": {"Vzz_1e21_V_per_m2": -4.73, "asymmetry": 0.0, "Vzz_axis": "along c", "isotope": "75As", "quadrupole_coupling_size_MHz": 35.5, "highest_NQR_line_MHz": 17.8}}}, "ground_state": {"method": "r²SCAN", "program": "dft", "energy_above_hull_meV_per_atom": 45, "magnetic_order": "none"}, "notes_on_the_results": {"notes": ["By Löwdin's projections, As's p orbital along the axis of Vzz holds 1.34 electrons, and the two across it 1.24 each on average. These counts move charge from anions to cations, so they compare only between sites with like neighbours, and to about 0.03 electron. In our tests an imbalance of under 0.2 electron followed the gradient poorly.", "At Hf, Ti, C1 and C2, a coarser mesh of k-points may change the gradient by up to a quarter, or by 0.04 × 10²¹ V/m² where it is small."]}, "run_times": {"this_property": ["r²SCAN single point with electric field gradients, 2 runs (8 atoms): 13 s (1,800 k-points) and 32 s (4,032 k-points) on 16 vCPUs (Intel Xeon).", "r²SCAN single point (8 atoms, 900 k-points): 38 s on 4 vCPUs (Intel Xeon).", "Together these used 15 vCPU-minutes."]}}